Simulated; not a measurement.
{"material": "amorphous SiO₂/largely crystalline HfO₂ with an oxide layer of 75% Zr and 25% Sc", "family": "dipole layers between amorphous silica and largely crystalline hafnia", "design": {"dopant": "Zr", "codopant": "Sc", "share": 25}, "added_cations_1e14_per_cm2": {"Sc": 1.81, "Zr": 5.44}, "method": "Learned potentials made this structure. NEP89 quenched the two films, and PET-MAD relaxed them, and then, with every mass set to 25 u, melted the middle of the stack at 5000 K, held it at 3200 K for 4.5 ps, cooled it to 1400 K in 9 ps and then to 100 K, and relaxed it. r²SCAN at 500 eV (PAW, Γ point, dipole correction) then relaxed it for up to 12 steps, towards 0.12 eV/Å. Atoms tagged 0 stayed where the potentials put them, and those tagged 2 moved as one body. The undoped stacks' and crystalline oxides' values were calculated beforehand in the DFT code, with the same PAW files. A threshold shift is the vacuum step of a blank, which is the same stack with a layer of HfO₂, less this stack's.", "check_against_measurements": "This method missed its check: for six elements, differences between mean shifts were 0.32 V off, where 0.25 was allowed and predicting no change gives 0.44. That supports a large change's direction, and not its size. The other quantities are unchecked. Measured with Sc alone, in other stacks: −0.05 V for a whole film of its oxide, with fixed charge taken out (Adachi et al., ECS Transactions 11(4), 157, 2007). No measured shift was compared for Zr.", "limits": "There is no silicon channel, gate metal or fixed charge, and the layer was put at the interface by hand. The potentials have no explicit long-range electrostatics. PET-MAD's energies favour large dipoles more than r²SCAN's do, so it probably exaggerates differences between layers. The slab's free faces can set its gap. The melt's height is fixed by an assumed volume for each oxide, which the added thickness mostly repeats.", "note": "This is one small glass. Its step scatters from glass to glass by 0.6 to 1.2 V, depending on the layer, so only the mean of many is a prediction. A state's shares are as the DFT code divides it among the atoms, and another division would give other shares.", "zero_of_the_shifts": "The blank only adds HfO₂ to HfO₂, which should shift nothing, yet its vacuum step lies 0.26 ± 0.05 V from that of the stack with no layer, for an unknown cause. So the zero of these shifts is unsure by about that much, and those from the blank were mostly more negative than the measured ones. This layer's mean shift is negative from the blank and positive from the stack with no layer, so the calculation doesn't show which way it moves a threshold.", "threshold_shift_of_all_cells_V": {"mean": -0.095, "standard_error": 0.066, "cells": 127, "mean_from_the_stack_with_no_layer": 0.167}, "r2SCAN": {"vacuum_step_hafnia_less_silica_eV": -1.291, "slab_gap_eV": 4.187, "highest_filled_state_shares": {"O": 0.94, "Si": 0.0, "Hf": 0.04, "Zr": 0.01, "Sc": 0.01}, "lowest_empty_state_shares": {"O": 0.39, "Si": 0.0, "Hf": 0.43, "Zr": 0.18, "Sc": 0.0}, "threshold_shift_V": -0.399, "largest_force_left_eV_per_angstrom": 0.092, "dopants": {"Sc": {"effective_coordination_number": 4.57, "oxygen_bond_angstrom": 2.032, "share_of_its_oxygens_on_Si": 0.5, "share_of_its_oxygens_on_Hf": 0.6}, "Zr": {"effective_coordination_number": 5.8, "oxygen_bond_angstrom": 2.096, "share_of_its_oxygens_on_Si": 0.32, "share_of_its_oxygens_on_Hf": 0.64}}, "Si_O_Si_bridges": 40, "oxygens_on_one_Si": 15, "O_O_bonds": 0}, "structure_from_the_learned_potentials": {"cell_angstrom": [10.5, 10.5, 29.0], "elements": "O O O O O O O O O Si O O Si Si O Si Si Si O O O O O O O Si O O O O O Si O O O O O O O O O O Si Si Si O Si O O O Si O O O Si Si O O Si Si Si O Si O Si Si O O Si O Si Si O Hf O O O O O O O Hf Hf O O O Hf Hf O Hf O O O Hf Hf O Hf O O O Hf O O O O O O Hf O O O O Hf O O Hf O Hf Hf O O O O Hf O Hf O O O O O Hf O Hf Hf O Hf Hf O Hf O Hf O O O O Zr O Sc O O Zr O O O O Zr Zr O O O Zr Sc O O Zr O", "tags": "10010001001010111010110111011000110111100011001000000010111011111011000022212112122111212112221111111212121121222111112212211211122222122122212211111111111111111111111", "positions_angstrom": [[2.883, 2.225, 10.555], [7.977, 2.748, 6.974], [0.426, 9.484, 7.556], [4.515, 8.17, 10.488], [2.584, 2.646, 5.846], [4.185, 0.449, 6.308], [9.515, 9.741, 5.37], [1.563, 5.59, 9.968], [2.039, 4.202, 7.873], [7.746, 1.691, 8.169], [2.166, 9.46, 12.351], [6.371, 1.012, 7.713], [2.486, 0.975, 9.585], [0.568, 9.525, 5.93], [4.941, 7.592, 13.079], [5.258, 4.924, 9.771], [1.319, 6.253, 11.414], [9.56, 9.828, 8.344], [6.282, 10.157, 10.433], [1.297, 8.131, 5.432], [8.597, 6.401, 10.107], [3.75, 0.043, 9.865], [8.597, 4.931, 5.732], [8.29, 8.273, 12.008], [7.414, 1.981, 9.777], [4.168, 2.716, 11.421], [0.085, 3.268, 6.344], [7.511, 5.753, 16.424], [5.018, 3.416, 10.256], [8.351, 9.051, 7.588], [9.152, 0.88, 8.174], [5.559, 10.349, 6.965], [5.41, 1.561, 12.022], [0.249, 7.471, 11.308], [2.138, 6.81, 7.608], [1.152, 0.274, 10.196], [9.464, 9.084, 9.786], [6.437, 10.305, 13.769], [0.614, 5.305, 12.532], [9.245, 4.48, 8.316], [2.243, 1.184, 7.999], [7.773, 6.522, 7.683], [9.208, 7.8, 10.777], [4.376, 7.088, 11.673], [9.147, 3.828, 6.808], [1.614, 5.299, 5.55], [5.329, 0.965, 13.708], [8.038, 7.598, 5.347], [1.598, 0.23, 5.597], [6.657, 4.666, 8.943], [1.607, 3.85, 6.354], [4.051, 5.562, 8.866], [10.165, 6.702, 6.712], [6.602, 9.758, 5.826], [6.938, 1.015, 11.011], [1.216, 6.734, 6.273], [3.913, 3.523, 12.744], [7.227, 0.878, 17.711], [4.955, 9.514, 9.765], [2.69, 1.112, 6.429], [7.878, 4.708, 15.203], [2.79, 6.711, 11.932], [0.343, 5.326, 14.136], [5.277, 5.837, 11.116], [1.103, 0.063, 11.818], [8.066, 5.465, 8.864], [5.477, 2.099, 14.867], [8.059, 0.82, 12.086], [8.619, 6.443, 6.311], [5.19, 9.317, 8.197], [2.451, 5.576, 8.621], [8.099, 9.102, 5.977], [5.673, 4.001, 21.836], [4.204, 7.502, 23.223], [2.908, 2.255, 23.598], [1.642, 5.8, 20.052], [5.35, 9.252, 23.649], [6.9, 5.816, 19.878], [2.03, 10.374, 17.722], [8.203, 4.003, 21.646], [10.331, 9.96, 12.645], [6.79, 5.752, 22.127], [1.539, 2.255, 22.123], [9.441, 7.836, 17.659], [2.568, 1.965, 14.829], [4.874, 0.99, 18.907], [1.54, 9.254, 22.121], [5.782, 5.755, 17.611], [0.101, 2.252, 23.65], [2.922, 0.648, 19.361], [3.919, 6.248, 18.253], [2.909, 9.256, 23.596], [2.907, 5.758, 23.597], [4.203, 0.502, 23.226], [0.674, 4.165, 19.269], [9.498, 9.062, 19.873], [5.527, 2.234, 17.267], [4.902, 10.001, 16.471], [1.202, 10.338, 15.016], [9.499, 3.039, 18.675], [2.866, 6.722, 16.26], [2.954, 7.504, 21.639], [1.692, 9.262, 19.985], [5.348, 5.751, 23.649], [4.887, 4.062, 16.507], [8.158, 5.754, 23.602], [1.712, 2.291, 19.845], [8.331, 0.427, 19.566], [0.423, 4.004, 21.837], [9.455, 5.536, 19.442], [0.424, 7.504, 21.836], [0.102, 9.253, 23.649], [9.454, 7.503, 23.229], [0.562, 2.19, 16.463], [7.338, 2.15, 20.109], [7.955, 4.015, 19.557], [3.458, 1.946, 17.199], [1.183, 8.666, 13.935], [4.202, 4.001, 23.227], [8.204, 0.503, 21.644], [1.498, 4.662, 17.592], [8.16, 2.255, 23.604], [8.205, 7.502, 21.644], [2.989, 0.258, 15.879], [0.694, 3.84, 14.633], [6.791, 2.254, 22.129], [7.0, 9.452, 19.926], [4.9, 6.952, 16.023], [6.718, 4.682, 14.12], [2.953, 0.504, 21.64], [5.675, 0.504, 21.837], [9.456, 0.502, 23.227], [0.425, 0.503, 21.833], [1.539, 5.755, 22.123], [2.832, 7.397, 19.495], [5.35, 2.252, 23.653], [6.791, 9.253, 22.126], [0.379, 9.162, 18.366], [5.677, 7.502, 21.836], [9.453, 4.003, 23.23], [8.159, 9.256, 23.601], [8.358, 7.363, 19.416], [2.951, 4.004, 21.642], [0.101, 5.754, 23.651], [9.239, 5.539, 14.625], [1.198, 1.559, 12.434], [9.169, 1.757, 16.722], [9.775, 0.34, 18.118], [4.858, 4.125, 14.405], [1.106, 6.633, 14.791], [9.211, 0.918, 14.872], [5.702, 9.523, 18.286], [4.075, 10.494, 14.035], [3.061, 5.023, 15.173], [4.118, 9.007, 19.269], [1.741, 7.645, 17.79], [8.415, 9.69, 13.457], [0.556, 1.715, 14.271], [6.41, 3.802, 18.282], [2.922, 8.48, 15.231], [6.691, 7.66, 18.091], [2.307, 3.436, 16.219], [8.693, 7.415, 15.846], [9.767, 8.498, 14.586], [8.173, 3.315, 15.936], [5.246, 8.648, 14.723], [7.235, 8.408, 15.024]]}, "structure_after_r2SCAN": {"cell_angstrom": [10.5, 10.5, 29.0], "elements": "O O O O O O O O O Si O O Si Si O Si Si Si O O O O O O O Si O O O O O Si O O O O O O O O O O Si Si Si O Si O O O Si O O O Si Si O O Si Si Si O Si O Si Si O O Si O Si Si O Hf O O O O O O O Hf Hf O O O Hf Hf O Hf O O O Hf Hf O Hf O O O Hf O O O O O O Hf O O O O Hf O O Hf O Hf Hf O O O O Hf O Hf O O O O O Hf O Hf Hf O Hf Hf O Hf O Hf O O O O Zr O Sc O O Zr O O O O Zr Zr O O O Zr Sc O O Zr O", "tags": "10010001001010111010110111011000110111100011001000000010111011111011000022212112122111212112221111111212121121222111112212211211122222122122212211111111111111111111111", "positions_angstrom": [[2.874, 2.239, 10.478], [7.977, 2.748, 6.974], [0.426, 9.484, 7.556], [4.506, 8.132, 10.44], [2.584, 2.646, 5.846], [4.185, 0.449, 6.308], [9.515, 9.741, 5.37], [1.526, 5.614, 9.928], [2.039, 4.202, 7.873], [7.746, 1.691, 8.169], [2.122, 9.41, 12.281], [6.371, 1.012, 7.713], [2.476, 0.958, 9.568], [0.568, 9.525, 5.93], [4.942, 7.566, 13.021], [5.255, 4.908, 9.755], [1.301, 6.256, 11.374], [9.56, 9.828, 8.344], [6.271, 10.142, 10.423], [1.297, 8.131, 5.432], [8.617, 6.398, 10.097], [3.723, 0.016, 9.884], [8.597, 4.931, 5.732], [8.284, 8.291, 11.97], [7.404, 1.98, 9.768], [4.147, 2.71, 11.36], [0.085, 3.268, 6.344], [7.567, 5.732, 16.332], [5.015, 3.391, 10.202], [8.351, 9.051, 7.588], [9.152, 0.88, 8.174], [5.559, 10.349, 6.965], [5.387, 1.55, 11.957], [0.248, 7.496, 11.33], [2.138, 6.81, 7.608], [1.126, 0.264, 10.155], [9.477, 9.077, 9.776], [6.399, 10.282, 13.702], [0.571, 5.265, 12.42], [9.245, 4.48, 8.316], [2.243, 1.184, 7.999], [7.773, 6.522, 7.683], [9.208, 7.799, 10.762], [4.363, 7.062, 11.629], [9.147, 3.828, 6.808], [1.614, 5.299, 5.55], [5.3, 0.945, 13.624], [8.038, 7.598, 5.347], [1.598, 0.23, 5.597], [6.657, 4.666, 8.943], [1.607, 3.85, 6.354], [4.051, 5.562, 8.866], [10.165, 6.702, 6.712], [6.602, 9.758, 5.826], [6.92, 1.006, 10.988], [1.216, 6.734, 6.273], [3.897, 3.53, 12.671], [7.218, 0.872, 17.602], [4.94, 9.502, 9.76], [2.69, 1.112, 6.429], [7.867, 4.692, 15.088], [2.776, 6.691, 11.903], [0.322, 5.257, 14.022], [5.264, 5.799, 11.111], [1.113, 0.069, 11.776], [8.066, 5.465, 8.864], [5.463, 2.101, 14.746], [8.035, 0.823, 12.07], [8.619, 6.443, 6.311], [5.19, 9.317, 8.197], [2.451, 5.576, 8.621], [8.099, 9.102, 5.977], [5.742, 3.996, 21.722], [4.273, 7.497, 23.109], [2.977, 2.25, 23.484], [1.703, 5.795, 19.933], [5.419, 9.247, 23.535], [6.965, 5.843, 19.76], [2.076, 10.451, 17.651], [8.272, 3.998, 21.532], [10.339, 10.118, 12.706], [6.859, 5.747, 22.013], [1.608, 2.25, 22.009], [9.514, 7.837, 17.554], [2.464, 1.857, 14.705], [4.848, 1.011, 18.75], [1.61, 9.249, 22.007], [5.849, 5.763, 17.528], [0.17, 2.247, 23.536], [2.968, 0.618, 19.324], [3.96, 6.228, 18.148], [2.978, 9.252, 23.482], [2.976, 5.753, 23.483], [4.272, 0.497, 23.112], [0.703, 4.171, 19.168], [9.564, 9.069, 19.768], [5.566, 2.313, 17.116], [4.892, 9.958, 16.369], [1.174, 10.226, 15.022], [9.523, 3.048, 18.547], [2.903, 6.657, 16.181], [3.023, 7.499, 21.525], [1.739, 9.256, 19.874], [5.417, 5.746, 23.534], [5.225, 4.169, 16.311], [8.227, 5.75, 23.488], [1.75, 2.283, 19.752], [8.374, 0.418, 19.467], [0.492, 3.999, 21.723], [9.502, 5.54, 19.34], [0.494, 7.499, 21.722], [0.171, 9.248, 23.535], [9.523, 7.498, 23.115], [0.462, 2.131, 16.292], [7.395, 2.138, 20.0], [7.991, 4.007, 19.45], [3.542, 2.081, 16.93], [1.194, 8.589, 13.878], [4.271, 3.996, 23.113], [8.273, 0.498, 21.53], [1.489, 4.633, 17.474], [8.229, 2.25, 23.489], [8.274, 7.497, 21.53], [2.991, 0.243, 15.786], [0.66, 3.756, 14.467], [6.86, 2.249, 22.014], [7.048, 9.453, 19.815], [4.92, 6.936, 15.923], [6.762, 4.714, 13.951], [3.022, 0.499, 21.526], [5.744, 0.499, 21.722], [9.525, 0.497, 23.113], [0.494, 0.498, 21.718], [1.608, 5.75, 22.009], [2.885, 7.394, 19.375], [5.419, 2.247, 23.539], [6.86, 9.248, 22.012], [0.429, 9.186, 18.249], [5.746, 7.497, 21.721], [9.522, 3.998, 23.116], [8.228, 9.251, 23.487], [8.422, 7.373, 19.298], [3.02, 3.999, 21.528], [0.17, 5.749, 23.537], [9.248, 5.49, 14.531], [1.306, 1.558, 12.372], [9.081, 1.721, 16.624], [9.786, 0.334, 18.0], [4.914, 4.154, 14.293], [1.143, 6.526, 14.681], [9.104, 0.79, 14.839], [5.734, 9.555, 18.173], [4.047, 10.471, 13.942], [3.119, 4.917, 15.164], [4.174, 9.012, 19.19], [1.804, 7.669, 17.68], [8.38, 9.681, 13.436], [0.476, 1.521, 14.15], [6.365, 3.803, 18.298], [2.929, 8.412, 15.126], [6.768, 7.7, 17.952], [2.149, 3.367, 16.04], [8.698, 7.396, 15.77], [9.774, 8.398, 14.448], [8.092, 3.271, 15.808], [5.24, 8.623, 14.656], [7.252, 8.424, 14.958]]}, "run_times": ["melt and quench of 2 cells with the learned potential PET-MAD, 64 runs (167 atoms): 2,352 to 5,204 s each on 4 vCPUs (AMD EPYC, Intel Xeon).", "r²SCAN relaxation, 128 runs (167 atoms): 99 to 1,208 s each on 16 vCPUs (AMD EPYC, Intel Xeon).", "HSE06 single point, 4 runs (167 atoms): 460 to 646 s each on 16 vCPUs (AMD EPYC)."]}